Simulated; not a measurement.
{"formula": "Cu3Al", "space_group": "Pmmm", "property": "optical response and colour of a metal", "method": {"name": "r²SCAN", "program": "dft", "known_error": "In our tests on 21 metals, its reflectance near 633 nm missed the measured one by 4 percentage points in the median, but by 19 to 28 in copper, TiN and AuAl₂, and in an earlier test by 38 in VN."}, "notes": ["The spectrum is that of independent particles, without local fields or spin–orbit coupling. The free electrons' damping isn't calculated, but taken as 0.1 eV. The transitions between bands are smeared by 0.1 eV, and their lifetimes, which would smooth peaks and dips, are left out.", "A reflectance is a flat surface's at normal incidence, and the colour is that of its mirror reflection in daylight. They and ε are means over polarisations. The film is free-standing and has that mean ε, and the sunlight is AM1.5G. The sphere is far smaller than the wavelength, and a value for a range is a mean over photon energy. The dip is the lowest clear local minimum from 390 to 750 nm, and its place is only rough.", "r²SCAN puts the filled d bands of Cu too high, so any transitions from them begin too low, in a true metal by some tenths of an eV.", "The lowest plasmon is taken as the first energy at which ε₁ rises through zero with an ε₂ under 2, or under 5 if that zero is sharp. The strongest peak of energy loss can lie far higher. Over 8 eV ε₁ often grazes zero, so the plasmon can be many eV wide, and another zero could have counted. Its energy hasn't been tested against measurement."], "caution": "The crystal's structure or ground state is in some doubt; see the notes after the results.", "values": {"unscreened_plasma_energy_of_free_electrons_eV": 8.55, "least_unscreened_plasma_energy_over_polarisations_eV": 8.33, "polarisation_of_plasmon_and_onset": "none, as they are those of the mean ε", "lowest_plasmon_eV": 14.67, "interband_onset_eV": null, "reflectance_percent": {"450 nm": 53, "550 nm": 61, "633 nm": 84, "650 nm": 85}, "permittivity_at_633_nm": {"ε1": -14, "ε2": 6.0}, "dip_in_reflectance": {"wavelength_nm": 520, "reflectance_percent": 48}, "interband_ε2": {"0.5 eV": 40, "0.75 eV": 21, "1 eV": 17, "1.25 eV": 14, "1.5 eV": 10, "2 eV": 4.8, "3 eV": 9.9, "5 eV": 7.5}, "plasmonic_quality_−ε1/ε2_at_633_nm": 2.4, "colour_CIELAB": {"L*": 84, "a*": 15, "b*": 11, "C*": 19}, "sunlight_absorbed_by_an_opaque_piece_percent": 22, "daylight_through_a_10_nm_film_percent": 46, "width_of_hyperbolic_range_eV": 0.0, "absorption_of_a_small_sphere_in_water_um2_per_um3": {"400 to 700 nm": 24, "700 to 1350 nm": 1.8}, "mean_interband_ε2_from_800_to_2500_nm": 19}, "structure": {"cell": {"a": 2.763, "b": 3.294, "c": 5.334}, "sites": [["Cu", "1a", 0, 0, 0], ["Cu", "2t", 0.5, 0.5, 0.2447], ["Al", "1c", 0, 0, 0.5]], "relaxed_in": "r²SCAN", "starting_structure": "a calculated one from the Alexandria database"}, "ground_state": {"method": "r²SCAN", "program": "dft", "energy_above_hull_meV_per_atom": 52, "magnetic_order": "none"}, "notes_on_the_results": {"notes": ["The free electrons' plasma energy is 8.55 eV (8.3 along a, 8.9 along b and 8.4 along c). With the transitions between bands, the lowest plasmon lies at 14.67 eV, where the mean ε₁ rises through zero and ε₂, with the free electrons' part, is 1.1.", "Up to 8 eV, the mean ε₂ of the transitions between bands has local peaks of 10 at 2.8 eV and 7.5 at 5.0 eV. It is already over 1 at 0.3 eV, the lowest energy that is looked at, so no onset is given. A clear window, in which it stays under 1 just above the plasmon, is looked for only where the plasmon lies under 5 eV.", "At 633 nm, by axis, ε is −14 + 8.7i along a, −15 + 6.7i along b and −13 + 2.5i along c. Depending on the polarisation, it reflects 78% along a, 83% along b and 91% along c, a contrast of 13 points.", "Between 0.5 and 5 eV, a small sphere of it in water absorbs with its most prominent peak at 2.24 eV, where its cross-section for each volume is 46 μm² per μm³ and ε is −3.8 + 2.7i for the polarisation that absorbs most. By 5 eV that cross-section has risen further, to 65. The sphere's plasmon needs ε₁ near −3.5 and a small ε₂.", "From 2.37 eV to 2.63 eV, ε₁ is negative for one polarisation and positive for another, and that is the widest of several such stretches. But to count as hyperbolic it has to be larger in size than ε₂ in both, and no such range is 0.05 eV wide. Within that stretch it comes nearest at 2.44 eV, where ε is −6.4 + 9.6i along a, −3.9 + 11i along b and 0.82 + 7.5i along c.", "The remaining notes are on the crystal's structure and ground state.", "The crystal's relaxation moved far from the starting structure.", "The crystal's relaxation began in space group P2/m with 4 atoms in the primitive cell, and ended within 0.03 Å of the higher symmetry of space group Pmmm.", "The crystal lies 52 meV per atom above another structure of this formula, one from the Materials Project in space group Pmmn."]}, "run_times": {"this_property": ["r²SCAN single point with independent-particle optics (4 atoms, 1,188 k-points, 594-point k-mesh for the optics, 48 bands, k·p interpolation between the k-points): 24 s on 4 vCPUs (AMD EPYC)."]}}